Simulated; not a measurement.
{"material": "amorphous Al₀.₇Zr₀.₃O₁.₂N₀.₃ on 4H-SiC", "family": "amorphous insulators on GaN and silicon carbide", "design": {"channel": "4H-SiC", "host": "Al", "guest": "Zr", "share": 0.3, "nitrogen": 0.2}, "what": "one cell of amorphous Al₀.₇Zr₀.₃O₁.₂N₀.₃", "formula": "Al32Zr14N14O55", "method": "Quenched from the melt with the learned potential PET-MAD, which also gave the vibrations, and relaxed with its cell in r²SCAN (our DFT code). The gap with vibrations is from one snapshot, so its difference from the gap at rest is noisy. A gap is at Γ. It passes over one filled level for every 20 anions, and up to as many empty ones that are spread over fewer than ten atoms. The optical permittivity is from r²SCAN in VASP.", "check_against_measurements": {"summary": "Barriers for holes were compared with 18 photoemission values from three groups, mostly of simple oxides on GaN. A change of insulator within one group's values was 0.63 eV off, against 1.03 eV for predicting no change, but among the metal oxides alone it was hardly better than predicting no change. Barriers for electrons failed the same check (1.6 eV off, no better than no change), and oxynitrides, the interface's own dipole and the other properties are unchecked.", "properties": {"barrier for holes": {"bar": "missed, with an error in a change of 0.63 eV, where 0.5 was allowed and predicting no change gives 1.03", "least_change_taken_as_resolved": "0.65 eV"}}, "failed": {"barrier for electrons": "an error in a change of 1.63 eV, against a bar of 0.50 and 1.60 for predicting no change"}}, "known_limit": "Against 12 measured cases on GaN and SiC, ten of this method's conduction edges were within about 0.8 eV, as often high as low. MgO's was about 3 eV too low, and that of an oxide of Al and Ti 1.5 eV too high. So a change in the barrier for electrons between insulators was no better than predicting none.", "caveats": ["By our own rule, a cell is partly crystallised if its cations' strongest Bragg peak is over half a perfect crystal's. Glassy ones have 0.15 to 0.4 of it, and some lie between.", "The hybrid's gaps of these glasses can miss those of real films by about 2 eV either way. Silica's is 9.9 eV against a measured 8.9 (Afanas'ev and Stesmans, 2000), and MgO's barriers on GaN are 2.3 eV for holes and 0.1 for electrons, against a measured 1.2 and 2.8 (Supardan and colleagues, 2019)."], "quench_ps": 13.8, "partly_crystallised": false, "density_g_cm3": 3.677, "optical_permittivity_zz": 3.584, "gap_ev": {"r2scan": 3.314, "hse06": 4.04, "dielectric_dependent_pbe0": 5.049, "dielectric_dependent_pbe0_with_vibrations": 5.065}, "cations": {"Al": {"anions_around": 4.219, "median_bond_angstrom": 1.813}, "Zr": {"anions_around": 6.143, "median_bond_angstrom": 2.147}}, "largest_force_left_ev_angstrom": 0.025, "structure_from_learned_potential": {"lattice_angstrom": [[11.325, 0.0, 0.0], [0.0, 11.325, 0.0], [0.0, 0.0, 11.325]], "sites_fractional": [["Zr", 0.2365, 0.9761, 0.2854], ["Al", 0.3166, 0.7043, 0.2875], ["Al", 0.2583, 0.7017, 0.5745], ["Al", 0.9161, 0.0106, 0.9119], ["Al", 0.6674, 0.8174, 0.8098], ["O", 0.2214, 0.9912, 0.464], ["O", 0.3163, 0.034, 0.707], ["N", 0.1806, 0.4051, 0.3489], ["Al", 0.845, 0.2467, 0.2696], ["Zr", 0.4501, 0.9328, 0.7915], ["O", 0.7643, 0.4858, 0.8636], ["O", 0.0503, 0.4845, 0.1038], ["Al", 0.6985, 0.8656, 0.3372], ["O", 0.7209, 0.1048, 0.5758], ["O", 0.9783, 0.8738, 0.8397], ["O", 0.9419, 0.7827, 0.1613], ["O", 0.3125, 0.298, 0.749], ["O", 0.7079, 0.8195, 0.9583], ["O", 0.2846, 0.1624, 0.3167], ["Al", 0.3115, 0.1549, 0.8017], ["O", 0.6321, 0.3744, 0.5399], ["Al", 0.6361, 0.4096, 0.8942], ["Al", 0.4152, 0.402, 0.7016], ["Al", 0.4501, 0.6202, 0.8098], ["O", 0.1866, 0.652, 0.2112], ["O", 0.4352, 0.1117, 0.8824], ["Zr", 0.7813, 0.7138, 0.0988], ["N", 0.3168, 0.0461, 0.1037], ["O", 0.6028, 0.6763, 0.131], ["Al", 0.9153, 0.7341, 0.812], ["O", 0.1523, 0.8127, 0.6036], ["Al", 0.5954, 0.0093, 0.5664], ["Al", 0.8441, 0.2663, 0.8103], ["O", 0.8893, 0.6788, 0.9526], ["O", 0.428, 0.6042, 0.2553], ["N", 0.6279, 0.9674, 0.745], ["N", 0.6576, 0.8672, 0.5052], ["Zr", 0.0413, 0.8944, 0.5012], ["O", 0.1771, 0.2772, 0.129], ["Zr", 0.1939, 0.5586, 0.0349], ["O", 0.0936, 0.0812, 0.2394], ["Al", 0.3804, 0.2035, 0.4424], ["O", 0.7362, 0.2965, 0.1712], ["Al", 0.3486, 0.887, 0.0505], ["Al", 0.4602, 0.0795, 0.031], ["N", 0.3751, 0.4574, 0.5604], ["O", 0.7483, 0.7053, 0.3134], ["O", 0.7817, 0.0325, 0.9911], ["N", 0.3665, 0.6481, 0.958], ["Al", 0.2619, 0.729, 0.8611], ["Al", 0.0515, 0.7201, 0.2542], ["O", 0.3376, 0.7388, 0.4398], ["O", 0.098, 0.3989, 0.6257], ["O", 0.3159, 0.6706, 0.7247], ["O", 0.9676, 0.3402, 0.8826], ["O", 0.328, 0.4585, 0.1036], ["Al", 0.782, 0.0393, 0.7044], ["Zr", 0.1128, 0.2084, 0.3863], ["O", 0.8104, 0.232, 0.4197], ["O", 0.7205, 0.2695, 0.9218], ["O", 0.4407, 0.3199, 0.3528], ["O", 0.6238, 0.4959, 0.2896], ["O", 0.4271, 0.8647, 0.6034], ["N", 0.2705, 0.8845, 0.9048], ["N", 0.8852, 0.1126, 0.796], ["Zr", 0.9961, 0.5621, 0.5889], ["O", 0.1643, 0.5841, 0.528], ["O", 0.7851, 0.7618, 0.7268], ["Al", 0.5865, 0.6576, 0.2953], ["Al", 0.8431, 0.0816, 0.4765], ["Al", 0.7374, 0.1751, 0.0588], ["N", 0.8113, 0.534, 0.1146], ["O", 0.1753, 0.4739, 0.8813], ["O", 0.9853, 0.6119, 0.7501], ["O", 0.729, 0.8916, 0.1784], ["O", 0.9835, 0.5896, 0.3141], ["O", 0.5851, 0.4345, 0.0439], ["Al", 0.343, 0.9924, 0.5606], ["Al", 0.5079, 0.7859, 0.4782], ["Al", 0.2221, 0.4238, 0.5161], ["Zr", 0.9414, 0.9642, 0.2048], ["O", 0.8778, 0.9493, 0.5983], ["N", 0.0344, 0.9883, 0.0285], ["O", 0.8317, 0.9685, 0.3631], ["Zr", 0.4722, 0.569, 0.0787], ["O", 0.9808, 0.3166, 0.2918], ["N", 0.0829, 0.8654, 0.3215], ["N", 0.4632, 0.084, 0.5056], ["O", 0.5267, 0.7552, 0.7994], ["O", 0.3211, 0.8349, 0.1971], ["O", 0.8416, 0.3269, 0.67], ["O", 0.8613, 0.1259, 0.1742], ["Al", 0.7959, 0.814, 0.5753], ["Al", 0.104, 0.8704, 0.9378], ["Al", 0.8522, 0.6233, 0.3966], ["Zr", 0.1225, 0.3397, 0.7931], ["N", 0.5092, 0.4709, 0.808], ["O", 0.5993, 0.1013, 0.0896], ["O", 0.5593, 0.6372, 0.4612], ["O", 0.1766, 0.1774, 0.8777], ["N", 0.9172, 0.7249, 0.5094], ["O", 0.2407, 0.2523, 0.5111], ["O", 0.5427, 0.8139, 0.3214], ["Al", 0.0476, 0.4543, 0.2593], ["Al", 0.6916, 0.4427, 0.1622], ["O", 0.0032, 0.0936, 0.4713], ["O", 0.4977, 0.9217, 0.0013], ["Al", 0.661, 0.9459, 0.0469], ["Zr", 0.302, 0.3421, 0.2357], ["Al", 0.7829, 0.3485, 0.533], ["Zr", 0.1611, 0.1253, 0.0529], ["Zr", 0.5209, 0.4603, 0.4493], ["Zr", 0.9012, 0.5019, 0.966], ["O", 0.1281, 0.7105, 0.9448], ["O", 0.853, 0.4893, 0.4846]]}, "structure_after_r2scan": {"lattice_angstrom": [[11.283, 0.218, -0.005], [0.218, 11.484, 0.072], [-0.005, 0.072, 11.216]], "sites_fractional": [["Zr", 0.2358, 0.9774, 0.2849], ["Al", 0.3123, 0.7088, 0.288], ["Al", 0.256, 0.699, 0.5731], ["Al", 0.916, 0.0074, 0.9133], ["Al", 0.6687, 0.8159, 0.8112], ["O", 0.2181, 0.9925, 0.4649], ["O", 0.3146, 0.0375, 0.7049], ["N", 0.1763, 0.4004, 0.348], ["Al", 0.8443, 0.2479, 0.2693], ["Zr", 0.4476, 0.9326, 0.7917], ["O", 0.7663, 0.4862, 0.8653], ["O", 0.0552, 0.4866, 0.1042], ["Al", 0.6954, 0.8653, 0.3389], ["O", 0.7169, 0.1006, 0.5745], ["O", 0.9777, 0.8716, 0.8435], ["O", 0.9385, 0.785, 0.1649], ["O", 0.3132, 0.3024, 0.7525], ["O", 0.7111, 0.8216, 0.9605], ["O", 0.2837, 0.1614, 0.3163], ["Al", 0.3107, 0.1579, 0.7973], ["O", 0.6339, 0.3776, 0.5365], ["Al", 0.6397, 0.4102, 0.891], ["Al", 0.4146, 0.4025, 0.7009], ["Al", 0.4574, 0.6185, 0.807], ["O", 0.1864, 0.6565, 0.2099], ["O", 0.4332, 0.1097, 0.8799], ["Zr", 0.7813, 0.7121, 0.1027], ["N", 0.3135, 0.0465, 0.1009], ["O", 0.6016, 0.6778, 0.1292], ["Al", 0.9213, 0.7328, 0.8177], ["O", 0.1498, 0.8109, 0.6081], ["Al", 0.5952, 0.0053, 0.5674], ["Al", 0.8468, 0.2611, 0.811], ["O", 0.8924, 0.6741, 0.9576], ["O", 0.4275, 0.6105, 0.2585], ["N", 0.6271, 0.965, 0.7454], ["N", 0.6584, 0.8638, 0.5064], ["Zr", 0.0424, 0.8993, 0.5032], ["O", 0.1785, 0.2772, 0.1223], ["Zr", 0.1951, 0.5623, 0.0345], ["O", 0.0922, 0.0835, 0.2401], ["Al", 0.3817, 0.2027, 0.4403], ["O", 0.7309, 0.2959, 0.1717], ["Al", 0.3501, 0.8906, 0.0498], ["Al", 0.4577, 0.0799, 0.0306], ["N", 0.3727, 0.4524, 0.5562], ["O", 0.7455, 0.7036, 0.3127], ["O", 0.7843, 0.0299, 0.9973], ["N", 0.3692, 0.6417, 0.9543], ["Al", 0.2675, 0.7289, 0.858], ["Al", 0.0504, 0.7215, 0.2582], ["O", 0.333, 0.7434, 0.4404], ["O", 0.0973, 0.4009, 0.6237], ["O", 0.3217, 0.6691, 0.7208], ["O", 0.9671, 0.3333, 0.8865], ["O", 0.3304, 0.4616, 0.109], ["Al", 0.7796, 0.0368, 0.7063], ["Zr", 0.112, 0.2076, 0.3895], ["O", 0.811, 0.2347, 0.4216], ["O", 0.7213, 0.2682, 0.9207], ["O", 0.4392, 0.3183, 0.3511], ["O", 0.6202, 0.4977, 0.2854], ["O", 0.4291, 0.8664, 0.605], ["N", 0.2762, 0.882, 0.9017], ["N", 0.8849, 0.108, 0.7945], ["Zr", 0.9977, 0.5665, 0.5888], ["O", 0.1651, 0.5847, 0.5259], ["O", 0.79, 0.7615, 0.7302], ["Al", 0.5839, 0.6602, 0.2957], ["Al", 0.8405, 0.0832, 0.4758], ["Al", 0.7355, 0.1745, 0.0602], ["N", 0.8148, 0.5308, 0.1191], ["O", 0.1673, 0.4749, 0.8844], ["O", 0.989, 0.6105, 0.7524], ["O", 0.7245, 0.8912, 0.1816], ["O", 0.9848, 0.5908, 0.3137], ["O", 0.5888, 0.4393, 0.0406], ["Al", 0.3428, 0.9933, 0.5586], ["Al", 0.5094, 0.786, 0.4813], ["Al", 0.2201, 0.4213, 0.5132], ["Zr", 0.9398, 0.9639, 0.205], ["O", 0.878, 0.9462, 0.6004], ["N", 0.038, 0.9868, 0.0294], ["O", 0.8288, 0.9709, 0.3633], ["Zr", 0.4728, 0.5692, 0.0834], ["O", 0.9778, 0.3172, 0.2892], ["N", 0.0831, 0.8671, 0.3211], ["N", 0.4626, 0.0798, 0.5024], ["O", 0.5305, 0.7525, 0.8018], ["O", 0.3187, 0.8366, 0.1948], ["O", 0.8438, 0.3244, 0.6707], ["O", 0.862, 0.1286, 0.1741], ["Al", 0.7991, 0.8138, 0.5776], ["Al", 0.1086, 0.8715, 0.9357], ["Al", 0.8524, 0.6231, 0.3963], ["Zr", 0.1213, 0.3437, 0.7943], ["N", 0.5143, 0.469, 0.7993], ["O", 0.5969, 0.1031, 0.0872], ["O", 0.5561, 0.6358, 0.4628], ["O", 0.1751, 0.1782, 0.8737], ["N", 0.9176, 0.7238, 0.5067], ["O", 0.2407, 0.2492, 0.5124], ["O", 0.54, 0.8153, 0.3236], ["Al", 0.0425, 0.4532, 0.2588], ["Al", 0.6937, 0.4431, 0.1608], ["O", 0.0009, 0.0927, 0.4732], ["O", 0.4992, 0.9241, 0.003], ["Al", 0.6616, 0.9474, 0.0474], ["Zr", 0.2991, 0.3379, 0.2323], ["Al", 0.7864, 0.3533, 0.5327], ["Zr", 0.1558, 0.1271, 0.0506], ["Zr", 0.5179, 0.4612, 0.4455], ["Zr", 0.9041, 0.4987, 0.9675], ["O", 0.1326, 0.7141, 0.9397], ["O", 0.855, 0.4906, 0.485]]}, "run_times": ["r²SCAN and HSE06 on the channel's crystal in our DFT code (8 atoms): 8 s on 16 vCPUs (Intel Xeon).", "melt, quench and vibrations of the glass with PET-MAD, 6 runs (115 atoms): 2,243 to 3,361 s each on 4 vCPUs (AMD EPYC).", "r²SCAN relaxation of the glass in our DFT code, 6 runs (115 atoms): 124 to 427 s each on 16 vCPUs (AMD EPYC).", "levels of the glass in our DFT code, once with HSE06 and twice with dielectric-dependent PBE0, 6 runs (115 atoms): 169 to 324 s each on 16 vCPUs (AMD EPYC, Intel Xeon).", "melt and quench of the insulator on the channel with PET-MAD, 10 runs (289 atoms): 1,290 to 4,561 s each on 16 vCPUs (AMD EPYC).", "r²SCAN relaxation of the stack in our DFT code, 10 runs (385 atoms): 181 to 527 s each on 16 vCPUs (AMD EPYC, Intel Xeon)."]}